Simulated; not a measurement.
{"formula": "FePS", "space_group": "Pmn2_1", "property": "optical response and colour of a metal", "method": {"name": "r²SCAN", "program": "dft", "known_error": "In our tests on 21 metals, its reflectance near 633 nm missed the measured one by 4 percentage points in the median, but by 19 to 28 in copper, TiN and AuAl₂, and in an earlier test by 38 in VN."}, "notes": ["The spectrum is that of independent particles, without local fields or spin–orbit coupling. The free electrons' damping isn't calculated, but taken as 0.1 eV. The transitions between bands are smeared by 0.1 eV, and their lifetimes, which would smooth peaks and dips, are left out.", "A reflectance is a flat surface's at normal incidence, and the colour is that of its mirror reflection in daylight. They and ε are means over polarisations. The film is free-standing and has that mean ε, and the sunlight is AM1.5G. The sphere is far smaller than the wavelength, and a value for a range is a mean over photon energy.", "These are the figures of the magnetic order that is given, and can change much with that order. The plasma energy and colour can be far off if the moments are false.", "The lowest plasmon is taken as the first energy at which ε₁ rises through zero with an ε₂ under 2, or under 5 if that zero is sharp. The strongest peak of energy loss can lie far higher. Over 8 eV ε₁ often grazes zero, so the plasmon can be many eV wide, and another zero could have counted. Its energy hasn't been tested against measurement.", "The remaining notes are on the crystal's structure and ground state.", "r²SCAN can give a metal moments that are too large, or that the real one lacks, and can choose the wrong order."], "structure": {"cell": {"a": 3.141, "b": 4.658, "c": 5.519}, "sites": [["Fe", "2a", 0, 0.2488, 0], ["P", "2a", 0, 0.4357, 0.3701], ["S", "2a", 0, 0.0713, 0.6217]], "relaxed_in": "r²SCAN", "starting_structure": "a calculated one from the Open Quantum Materials Database"}, "values": {"unscreened_plasma_energy_of_free_electrons_eV": 1.53, "least_unscreened_plasma_energy_over_polarisations_eV": 0.95, "polarisation_of_plasmon_and_onset": "along b", "lowest_plasmon_eV": 22.45, "interband_onset_eV": null, "reflectance_percent": {"450 nm": 47, "550 nm": 44, "633 nm": 41, "650 nm": 42}, "permittivity_at_633_nm": {"ε1": 16, "ε2": 10}, "interband_ε2": {"0.5 eV": 15, "0.75 eV": 15, "1 eV": 9.3, "1.25 eV": 7.9, "1.5 eV": 8.8, "2 eV": 10, "3 eV": 16, "5 eV": 14}, "colour_CIELAB": {"L*": 72, "a*": -2, "b*": -3, "C*": 4}, "sunlight_absorbed_by_an_opaque_piece_percent": 57, "daylight_through_a_10_nm_film_percent": 29, "width_of_hyperbolic_range_eV": 0.0, "absorption_of_a_small_sphere_in_water_um2_per_um3": {"400 to 700 nm": 7.6, "700 to 1350 nm": 2.9}, "mean_interband_ε2_from_800_to_2500_nm": 11}, "ground_state": {"method": "r²SCAN", "program": "dft", "energy_above_hull_meV_per_atom": 28, "magnetic_order": "antiferromagnetic"}, "notes_on_the_results": {"notes": ["The free electrons' plasma energy is 1.53 eV (1.7 along a, 1.8 along b and 0.9 along c). The plasmon is given for light polarised along b, where the crystal conducts best. That polarisation's ε₁ first rises through zero at 0.36 eV, but with an ε₂ of 11 that is too damped to count as a plasmon. The lowest zero that is sharp, or has little loss, is the plasmon at 22.45 eV.", "Up to 8 eV, the mean ε₂ of the transitions between bands has local peaks of 19 at 2.8 eV and 17 at 3.9 eV. For light polarised along b, the ε₂ of the transitions between bands is already over 1 at 0.3 eV, the lowest energy that is looked at, so no onset is given. A clear window, in which it stays under 1 just above the plasmon, is looked for only where the plasmon lies under 5 eV.", "At 633 nm, depending on the polarisation, it reflects 38% along a, 45% along b and 41% along c, a contrast of 7 points.", "The absorption of a small sphere of it in water has no strong, clear peak between 0.5 and 5 eV, but rises to 34 μm² per μm³ by 5 eV. The sphere's plasmon needs ε₁ near −3.5 and a small ε₂.", "From 4.97 eV to 5.84 eV, ε₁ is negative for one polarisation and positive for another, and that is the widest of several such stretches. But to count as hyperbolic it has to be larger in size than ε₂ in both, and no such range is 0.05 eV wide. Within that stretch it comes nearest at 5.30 eV, where ε is −2.1 + 12i along a, 2.5 + 15i along b and −1.0 + 15i along c.", "The remaining notes are on the crystal's structure and ground state.", "The crystal lies 28 meV per atom above another structure of this formula, one from our own calculations in space group P2_1/c."]}, "run_times": {"this_property": ["r²SCAN single point with independent-particle optics (6 atoms, 1,152 k-points, 576-point k-mesh for the optics, 64 bands, k·p interpolation between the k-points, spin-polarised): 56 s on 16 vCPUs (Intel Xeon)."]}}